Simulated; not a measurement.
{"formula": "C10H16BrN2S4Sb", "space_group": "P-1", "property": "Mössbauer parameters", "of": {"nucleus": "121Sb"}, "method": {"name": "r²SCAN+rVV10", "program": "dft", "known_error": "In our tests its isomer shifts missed 16 measured ones by 0.5 mm/s on average, and its quadrupole couplings missed 83 measured ones of various elements, three of them Sb's, by 10% in the median."}, "notes": ["The parameters are for atoms at rest. Velocities are for the γ ray of 37.13 keV. The coupling is eQVzz, for the ground level's tabulated quadrupole moment Q of −543 mb (Stone, IAEA, INDC(NDS)-0833, 2021).", "The isomer shift is against InSb, from the density at the nucleus by a straight line that is fitted to the measured shifts of 16 sites. In our tests that line put InSb itself at +0.47 mm/s, and not at zero. How well it ranks similar crystals hasn't been tested.", "Spin–orbit coupling is left out, which can move the gradients at and beside Sb. In our tests it moved some heavy elements' by next to nothing, and Bi's in Bi₂Se₃ by over half.", "The remaining notes are on the crystal's structure and ground state.", "In a crystal of molecules, the gap in r²SCAN+rVV10 was typically 35 to 45% narrower than by G₀W₀ in our tests."], "values": {"sites": {"Sb": {"isomer_shift_mm_per_s": -5.64, "quadrupole_coupling_mm_per_s": 7.89, "Vzz_1e21_V_per_m2": -18.0, "asymmetry": 0.11, "Vzz_axis": "at 36° to its shortest bond (to S)"}}}, "structure": {"cell": {"a": 6.278, "b": 10.375, "c": 13.134, "alpha": 110.17, "beta": 91.09, "gamma": 103.12}, "sites": [["N", "2i", 0.124, 0.2392, 0.0744], ["N", "2i", 0.3409, 0.8765, 0.5783], ["H", "2i", -0.003, 0.8504, 0.5664], ["H", "2i", 0.0474, 0.9082, 0.7488], ["H", "2i", 0.0664, 0.3736, 0.5853], ["H", "2i", 0.0492, 0.4276, 0.1726], ["H", "2i", 0.0986, 0.0352, 0.0793], ["H", "2i", 0.143, 0.6754, 0.9443], ["H", "2i", 0.1316, 0.9098, 0.4672], ["H", "2i", 0.121, 0.268, 0.2991], ["H", "2i", 0.2364, 0.6968, 0.7489], ["H", "2i", 0.1827, 0.6821, 0.3642], ["H", "2i", 0.1394, 0.6062, 0.5695], ["H", "2i", 0.2881, 0.8525, 0.8665], ["H", "2i", 0.2838, 0.5338, 0.4573], ["H", "2i", 0.3315, 0.1668, 0.158], ["H", "2i", 0.4395, 0.2448, 0.4975], ["H", "2i", 0.4916, 0.2438, 0.3645], ["Sb", "2i", 0.459, 0.6945, 0.1721], ["C", "2i", 0.0384, 0.6804, 0.8792], ["C", "2i", 0.0188, 0.1836, 0.2287], ["C", "2i", 0.1595, 0.7631, 0.8131], ["C", "2i", 0.1052, 0.6851, 0.4387], ["C", "2i", 0.1277, 0.8387, 0.5124], ["C", "2i", 0.1564, 0.1462, 0.1335], ["C", "2i", 0.2402, 0.2541, 0.9952], ["C", "2i", 0.235, 0.6289, 0.5063], ["C", "2i", 0.4315, 0.0047, 0.6495], ["C", "2i", 0.434, 0.7529, 0.5586], ["S", "2i", 0.2132, 0.3742, 0.9342], ["S", "2i", 0.2779, 0.1311, 0.671], ["S", "2i", 0.3153, 0.9502, 0.2814], ["S", "2i", 0.4229, 0.1516, 0.9475], ["Br", "2i", 0.471, 0.5015, 0.7328]], "relaxed_in": "r²SCAN+rVV10", "starting_structure": "a measured one from the Crystallography Open Database"}, "ground_state": {"method": "r²SCAN+rVV10", "program": "dft", "energy_above_hull_meV_per_atom": 136, "magnetic_order": "none"}, "notes_on_the_results": {"notes": ["By Löwdin's projections, Sb's valence shell holds 1.86 s and 2.33 p electrons, of which the p orbital along the axis of Vzz holds 0.89 electrons, and the two across it 0.72 each on average. These counts move charge from anions to cations, so they compare only between sites with like neighbours, and to about 0.03 electron. In our tests an imbalance of under 0.2 electron followed the gradient poorly. In a few test crystals an s electron was worth about −19 mm/s of shift, and a p electron +1.", "The remaining notes are on the crystal's structure and ground state.", "Its volume ends 5% smaller than in the measured structure from which it began. The calculation leaves out thermal and zero-point expansion."]}, "run_times": {"this_property": ["r²SCAN+rVV10 single point with electric field gradients (68 atoms, 72 k-points): 20 s on 16 vCPUs (AMD EPYC).", "r²SCAN+rVV10 single point (68 atoms, 72 k-points): 99 s on 16 vCPUs (Intel Xeon).", "Together these used 32 vCPU-minutes."]}}